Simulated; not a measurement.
{"series": "The ions of MCl(N2), in the gas", "what_changes": "the central atom, M", "about": "These values are gathered from the members' own records, and the series may have further members that aren't given here. A pair of members is compared in the methods that have both. The methods disagree on it if two put it in opposite orders, each by more than any stated margin, and it's otherwise too close to tell if one is within that margin. Signs are counted likewise. A percentage is null where the mean size is within the margin. Agreement between methods doesn't show that they're right.", "quantities": [{"quantity": "the vertical ionisation energy, in eV", "methods_and_checks": ["Single points in PySCF, in a triple-zeta basis with diffuse functions (quadruple zeta for CCSD(T)), on ωB97X-D3(BJ) structures, with a shared spin–orbit shift and, unless the value is vertical, zero-point energy. A member may never have been made. The check that follows covers only the members that are marked as within it. On 24 measured vertical ionisation energies of transition metals' compounds (d⁰ and d¹⁰ halides and oxides, metallocenes and two carbonyls), ωB97M-V is off by a mean of 0.22 eV (2.3%), which passes the limit of 5% that was set beforehand, as do its trends."], "members": [{"member": "CuCl(N2)", "ωB97M-V": 9.89, "PBE0-D3(BJ)": 9.83, "r²SCAN-D4": 9.84, "B2GP-PLYP-D3(BJ)": 9.98, "CCSD(T)": 10.01}, {"member": "AgCl(N2)", "ωB97M-V": 9.77, "PBE0-D3(BJ)": 9.76, "r²SCAN-D4": 9.8, "B2GP-PLYP-D3(BJ)": 9.78, "CCSD(T)": 9.82}, {"member": "AuCl(N2)", "ωB97M-V": 10.09, "PBE0-D3(BJ)": 10.09, "r²SCAN-D4": 10.12, "B2GP-PLYP-D3(BJ)": 10.16, "CCSD(T)": 10.16}], "agreement": {"margin": 0.05, "all methods": {"on_each_member's_sign": {"agree": 3, "disagree": 0}, "on_each_pair's_order": {"agree": 2, "disagree": 0, "too_close_to_tell": 1}}, "PBE0-D3(BJ) against ωB97M-V": {"on_each_member's_sign": {"agree": 3, "disagree": 0}, "on_each_pair's_order": {"agree": 3, "disagree": 0}, "mean_difference": -0.0233, "mean_absolute_difference_as_percent_of_the_mean_size": 0.2, "mean_absolute_difference_in_changes_between_members_as_percent_of_their_mean_size": 18.8}, "r²SCAN-D4 against ωB97M-V": {"on_each_member's_sign": {"agree": 3, "disagree": 0}, "on_each_pair's_order": {"agree": 2, "disagree": 0, "too_close_to_tell": 1}, "mean_difference": 0.00333, "mean_absolute_difference_as_percent_of_the_mean_size": 0.4, "mean_absolute_difference_in_changes_between_members_as_percent_of_their_mean_size": 25.0}, "B2GP-PLYP-D3(BJ) against ωB97M-V": {"on_each_member's_sign": {"agree": 3, "disagree": 0}, "on_each_pair's_order": {"agree": 3, "disagree": 0}, "mean_difference": 0.0567, "mean_absolute_difference_as_percent_of_the_mean_size": 0.6, "mean_absolute_difference_in_changes_between_members_as_percent_of_their_mean_size": 25.0}, "CCSD(T) against ωB97M-V": {"on_each_member's_sign": {"agree": 3, "disagree": 0}, "on_each_pair's_order": {"agree": 3, "disagree": 0}, "mean_difference": 0.08, "mean_absolute_difference_as_percent_of_the_mean_size": 0.8, "mean_absolute_difference_in_changes_between_members_as_percent_of_their_mean_size": 21.9}}}, {"quantity": "the adiabatic ionisation energy, in eV", "methods_and_checks": ["Single points in PySCF, in a triple-zeta basis with diffuse functions (quadruple zeta for CCSD(T)), on ωB97X-D3(BJ) structures, with a shared spin–orbit shift and, unless the value is vertical, zero-point energy. A member may never have been made. Each ion has the lowest form that any start reached. Other isomers weren't searched for, and may lie lower. The check that follows covers only the members that are marked as within it. On 23 measured adiabatic ionisation energies of transition metals' compounds (small oxides, carbonyls, Cp compounds and three monofluorides), ωB97M-V is off by a mean of 0.22 eV (2.9%), which passes the limit of 5% that was set beforehand, as do its trends."], "members": [{"member": "CuCl(N2)", "ωB97M-V": 9.83, "PBE0-D3(BJ)": 9.8, "r²SCAN-D4": 9.85, "B2GP-PLYP-D3(BJ)": 9.96, "CCSD(T)": 10.05}, {"member": "AgCl(N2)", "ωB97M-V": 9.68, "PBE0-D3(BJ)": 9.72, "r²SCAN-D4": 9.81, "B2GP-PLYP-D3(BJ)": 9.72, "CCSD(T)": 9.76}, {"member": "AuCl(N2)", "ωB97M-V": 10.06, "PBE0-D3(BJ)": 10.09, "r²SCAN-D4": 10.14, "B2GP-PLYP-D3(BJ)": 10.16, "CCSD(T)": 10.15}], "agreement": {"margin": 0.05, "all methods": {"on_each_member's_sign": {"agree": 3, "disagree": 0}, "on_each_pair's_order": {"agree": 2, "disagree": 0, "too_close_to_tell": 1}}, "PBE0-D3(BJ) against ωB97M-V": {"on_each_member's_sign": {"agree": 3, "disagree": 0}, "on_each_pair's_order": {"agree": 3, "disagree": 0}, "mean_difference": 0.0133, "mean_absolute_difference_as_percent_of_the_mean_size": 0.3, "mean_absolute_difference_in_changes_between_members_as_percent_of_their_mean_size": 18.4}, "r²SCAN-D4 against ωB97M-V": {"on_each_member's_sign": {"agree": 3, "disagree": 0}, "on_each_pair's_order": {"agree": 2, "disagree": 0, "too_close_to_tell": 1}, "mean_difference": 0.0767, "mean_absolute_difference_as_percent_of_the_mean_size": 0.8, "mean_absolute_difference_in_changes_between_members_as_percent_of_their_mean_size": 28.9}, "B2GP-PLYP-D3(BJ) against ωB97M-V": {"on_each_member's_sign": {"agree": 3, "disagree": 0}, "on_each_pair's_order": {"agree": 3, "disagree": 0}, "mean_difference": 0.09, "mean_absolute_difference_as_percent_of_the_mean_size": 0.9, "mean_absolute_difference_in_changes_between_members_as_percent_of_their_mean_size": 23.7}, "CCSD(T) against ωB97M-V": {"on_each_member's_sign": {"agree": 3, "disagree": 0}, "on_each_pair's_order": {"agree": 3, "disagree": 0}, "mean_difference": 0.13, "mean_absolute_difference_as_percent_of_the_mean_size": 1.3, "mean_absolute_difference_in_changes_between_members_as_percent_of_their_mean_size": 36.8}}}, {"quantity": "the adiabatic electron affinity, in eV", "methods_and_checks": ["Single points in PySCF, in a triple-zeta basis with diffuse functions (quadruple zeta for CCSD(T)), on ωB97X-D3(BJ) structures, with a shared spin–orbit shift and, unless the value is vertical, zero-point energy. A member may never have been made. Each ion has the lowest form that any start reached. Other isomers weren't searched for, and may lie lower. The check that follows covers only the members that are marked as within it. On 36 measured adiabatic electron affinities of transition metals' compounds (mostly oxides and carbonyls, with only two halides), ωB97M-V is off by a mean of 0.20 eV (9.8%), which passes the limit of 12% that was set beforehand, as do its trends."], "members": [{"member": "CuCl(N2)", "ωB97M-V": 0.51, "PBE0-D3(BJ)": 0.63, "r²SCAN-D4": 0.64, "B2GP-PLYP-D3(BJ)": 0.39, "CCSD(T)": 0.34}, {"member": "AgCl(N2)", "note": "AgCl(N2)⁻ has 1 stretched or broken Ag–N bond (4.07 Å). Without the long bond, its pieces are AgCl (Hirshfeld charge -0.96) and N2 (Hirshfeld charge -0.04). So this value isn't comparable with an intact ion's.", "ωB97M-V": 1.03, "PBE0-D3(BJ)": 1.07, "r²SCAN-D4": 1.04, "B2GP-PLYP-D3(BJ)": 1.02, "CCSD(T)": 1.07}, {"member": "AuCl(N2)", "note": "AuCl(N2)⁻ has 1 stretched or broken Au–N bond (3.94 Å). Without the long bond, its pieces are AuCl (Hirshfeld charge -0.95) and N2 (Hirshfeld charge -0.05). So this value isn't comparable with an intact ion's.", "ωB97M-V": 0.99, "PBE0-D3(BJ)": 0.9, "r²SCAN-D4": 0.87, "B2GP-PLYP-D3(BJ)": 0.93, "CCSD(T)": 1.04}], "agreement": {"margin": 0.05, "all methods": {"on_each_member's_sign": {"agree": 3, "disagree": 0}, "on_each_pair's_order": {"agree": 2, "disagree": 0, "too_close_to_tell": 1}}, "PBE0-D3(BJ) against ωB97M-V": {"on_each_member's_sign": {"agree": 3, "disagree": 0}, "on_each_pair's_order": {"agree": 2, "disagree": 0, "too_close_to_tell": 1}, "mean_difference": 0.0233, "mean_absolute_difference_as_percent_of_the_mean_size": 9.9, "mean_absolute_difference_in_changes_between_members_as_percent_of_their_mean_size": 40.4}, "r²SCAN-D4 against ωB97M-V": {"on_each_member's_sign": {"agree": 3, "disagree": 0}, "on_each_pair's_order": {"agree": 2, "disagree": 0, "too_close_to_tell": 1}, "mean_difference": 0.00667, "mean_absolute_difference_as_percent_of_the_mean_size": 10.3, "mean_absolute_difference_in_changes_between_members_as_percent_of_their_mean_size": 48.1}, "B2GP-PLYP-D3(BJ) against ωB97M-V": {"on_each_member's_sign": {"agree": 3, "disagree": 0}, "on_each_pair's_order": {"agree": 2, "disagree": 0, "too_close_to_tell": 1}, "mean_difference": -0.0633, "mean_absolute_difference_as_percent_of_the_mean_size": 7.5, "mean_absolute_difference_in_changes_between_members_as_percent_of_their_mean_size": 21.2}, "CCSD(T) against ωB97M-V": {"on_each_member's_sign": {"agree": 3, "disagree": 0}, "on_each_pair's_order": {"agree": 2, "disagree": 0, "too_close_to_tell": 1}, "mean_difference": -0.0267, "mean_absolute_difference_as_percent_of_the_mean_size": 10.3, "mean_absolute_difference_in_changes_between_members_as_percent_of_their_mean_size": 42.3}}}, {"quantity": "the peak of the total cross section for ionisation by electrons, in Å²", "methods_and_checks": ["The binary-encounter-Bethe (BEB) model, on PySCF's Hartree–Fock orbitals with its threshold moved to DFT's ionisation energy, or on G₀W₀'s levels from ωB97X-D3(BJ). Both have core potentials beyond Ne. On 1 measured peak cross section of a transition metal's compound, BEB on Hartree–Fock's levels is off by 0.30 Å² (2.0%), but that is too few to judge."], "members": [{"member": "CuCl(N2)", "BEB on Hartree–Fock's levels": 8.83, "BEB on G₀W₀'s levels": 9.54}, {"member": "AgCl(N2)", "BEB on Hartree–Fock's levels": 11.0, "BEB on G₀W₀'s levels": 12.2}, {"member": "AuCl(N2)", "BEB on Hartree–Fock's levels": 11.4, "BEB on G₀W₀'s levels": 12.8}], "agreement": {"BEB on G₀W₀'s levels against BEB on Hartree–Fock's levels": {"on_each_member's_sign": {"agree": 3, "disagree": 0}, "on_each_pair's_order": {"agree": 3, "disagree": 0}, "mean_difference": 1.1, "mean_absolute_difference_as_percent_of_the_mean_size": 10.6, "mean_absolute_difference_in_changes_between_members_as_percent_of_their_mean_size": 26.8}}}, {"quantity": "the mean static electronic polarisability, in Å³", "methods_and_checks": ["ωB97M-V without its VV10 term, in PySCF, with all electrons in x2c-TZVPPall and diffuse functions. The polarisability is the electronic part alone, from the dipole in small static fields. The check that follows covers only the members that are marked as within it. On 16 measured polarisabilities (of hydrides, halides, three metallocenes and OsO4), ωB97M-V is off by a mean of 0.31 Å³ (3.6%), which passes the limit of 6% that was set beforehand, as do its trends."], "members": [{"member": "CuCl(N2)", "ωB97M-V": 7.77}, {"member": "AgCl(N2)", "ωB97M-V": 8.26}, {"member": "AuCl(N2)", "ωB97M-V": 9.04}]}]}